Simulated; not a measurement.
{"formula": "Na2YMnSe4", "space_group": "P2/m", "property": "electric field gradients and quadrupole couplings", "method": {"name": "r²SCAN", "program": "dft", "known_error": "In our tests on 74 crystals, none a known magnet or with a U, 83 quadrupole couplings lay typically 10% from the measured ones, but small ones can be far off, and in four salts with nearly degenerate d orbitals Fe's Mössbauer splittings were mostly 1.6 to 3 times too large."}, "notes": ["The gradients are for atoms at rest. Vzz is the tensor's principal value of largest size. A coupling is the size of eQVzz/h, for the isotope's tabulated quadrupole moment Q (Stone, IAEA, INDC(NDS)-0833, 2021). A site's number counts its element's sites in the structure's order.", "The gradients are those of the magnetic state, whose order, uneven filling of the orbitals or slight distortion can give a site a gradient or an asymmetry that the structure's symmetry forbids. Where it makes a site's atoms differ, the largest is given. An NQR line leaves out the hyperfine field of that order, which would split it.", "The remaining notes are on the crystal's structure and ground state.", "Without a U, r²SCAN can turn an insulating sulfide or selenide with moments into a metal, as r²SCAN did GaV₄S₈ in our tests, though most such metals had no gap in HSE06 either.", "r²SCAN can give a metal moments that are too large, or that the real one lacks, and can choose the wrong order."], "caution": "Some of these results are doubtful; see the notes after them.", "structure": {"cell": {"a": 6.832, "b": 4.004, "c": 7.284, "beta": 108.18}, "sites": [["Na", "1a", 0, 0, 0], ["Na", "1e", 0.5, 0.5, 0], ["Y", "1f", 0, 0.5, 0.5], ["Mn", "1g", 0.5, 0, 0.5], ["Se", "2m", 0.2629, 0, 0.7233], ["Se", "2n", 0.2761, 0.5, 0.2818]], "relaxed_in": "r²SCAN", "starting_structure": "a calculated one from the Alexandria database"}, "values": {"sites": {"Na1": {"Vzz_1e21_V_per_m2": 0.28, "asymmetry": 0.9, "Vzz_axis": "at 79° to its shortest bond (to Se)", "isotope": "23Na", "quadrupole_coupling_size_MHz": 0.704, "highest_NQR_line_MHz": 0.397}, "Na2": {"Vzz_1e21_V_per_m2": -0.39, "asymmetry": 0.29, "Vzz_axis": "along c", "isotope": "23Na", "quadrupole_coupling_size_MHz": 0.972, "highest_NQR_line_MHz": 0.493}, "Y": {"Vzz_1e21_V_per_m2": -1.97, "asymmetry": 0.32}, "Mn": {"Vzz_1e21_V_per_m2": 0.7, "asymmetry": 0.93, "isotope": "55Mn", "quadrupole_coupling_size_MHz": 5.61, "highest_NQR_line_MHz": 1.5}, "Se1": {"Vzz_1e21_V_per_m2": 18.1, "asymmetry": 0.1}, "Se2": {"Vzz_1e21_V_per_m2": -16.3, "asymmetry": 0.67}}}, "ground_state": {"method": "r²SCAN", "program": "dft", "energy_above_hull_meV_per_atom": 47, "magnetic_order": "ferromagnetic"}, "notes_on_the_results": {"notes": ["At Y, Mn, Se1 and Se2, a coarser mesh of k-points may change the gradient by up to a quarter, or by 0.04 × 10²¹ V/m² where it is small.", "Where the asymmetry is near 1, Vzz's sign and axis say little."]}, "run_times": {"this_property": ["r²SCAN single point with electric field gradients, 2 runs (8 atoms, spin-polarised): 62 s (2,112 k-points) and 74 s (1,008 k-points) on 16 vCPUs."]}}